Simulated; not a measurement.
{"formula": "SrTiO3", "space_group": "Imma", "property": "point defect", "of": {"defect": "Ti on Sr's site"}, "method": {"name": "r²SCAN supercell at one k-point, searched from several starting structures in PBEsol, relaxed in VASP, given its energies by single points in our DFT code, corrected for its size, and set against HSE06's band edges", "program": "VASP 6.6.1 for the supercells' structures, with our DFT code for their energies, our DFT code for the band edges and the permittivity, and pydefect 0.10.1 for the correction", "known_error": "This sort of defect wasn't checked systematically, but donors' levels deeper than 0.1 eV were 0.4 eV from measured ones on average, and anion vacancies' 0.6 eV; formation energies were 0.5 eV off for Schottky and Frenkel pairs, nearly all in halides, and a like calculation of neutral oxygen vacancies was 0.8 eV off. All those tests but the oxygen vacancies' had VASP's energies for the supercells, and not our DFT code's. The cells weren't relaxed again in our DFT code, which would usually change the energies only slightly. A capture's relaxation and emission peak are more sensitive to that."}, "notes": ["Charges from +2 to 0 were calculated, in a supercell of 60 atoms whose images lie 9.6 Å apart. There, at one mean-value k-point, away from Γ, VASP relaxed 13 defect structures with PBEsol, and then, with r²SCAN, the best at each charge that the defect held. A relaxation stops, often at its first step in the second functional, once it is predicted to gain under 4 meV more in the first or 8 meV in the second, and that gain is counted. One that runs out of steps may have up to 50 meV left. The size correction (after Kumagai and Oba) uses a static permittivity taken as over 200. In our DFT code's perturbation theory with r²SCAN a polar vibration is imaginary, at 91i cm⁻¹, so the crystal has no static permittivity of its own, and that vibration is taken as real and very soft.", "Where Ti has a partly filled d or f shell, its levels are less sure, since r²SCAN misplaces such a shell.", "Each charge's spin was chosen at a k-point that splits degenerate levels, and in PBEsol unless another came close there, so a higher one may be the true one. Only the nearest neighbours are listed, so longer bonds may be left out. In such a compound of Ti, HSE06's gap may be too wide as well as too narrow, and the levels' depths err with it. The edges' error also passes into the formation energies of charged states, and of those with a shallow or localised carrier.", "The remaining notes are on the crystal's structure and ground state.", "The gap in r²SCAN is typically 20 to 30% too narrow, by our tests."], "caution": "Some of these results are doubtful; see the notes after them.", "values": {"host_band_gap_eV": 3.38, "stable_charges": [2, 1, 0], "further_charges_may_be_stable": true, "transition_levels": [{"charges": "+2/+1", "above_valence_band_eV": 2.68, "below_conduction_band_eV": 0.7, "kind": "electron localised at the defect"}, {"charges": "+1/0", "above_valence_band_eV": null, "below_conduction_band_eV": null}], "formation_energy_with_fermi_level_at_valence_band_top_eV": {"+2": -4.59, "+1": -1.91, "0": null}, "formation_energy_with_fermi_level_in_mid_gap_eV": -1.21, "growth_for_these_energies": {"favours_the_defect": "most", "chemical_potentials_from_elements_at_0_K_eV": {"Ti": -1.4, "Sr": -2.82}, "in_equilibrium_with": ["solid Sr₂Ti₁₃O₂₂ (structure by analogy)", "solid SrTi₁₁O₂₀ from the Materials Project"]}, "opposite_growth": {"chemical_potentials_from_elements_at_0_K_eV": {"Ti": -8.86, "Sr": -5.11}, "in_equilibrium_with": ["O₂ gas at 1000 K and 1 bar", "solid Sr₄Ti₃O₁₀ from the Materials Project"], "adds_to_formation_energy_eV": 5.17}, "unpaired_electrons": {"+2": 0, "+1": 1}, "capture_of_a_carrier": {"charge_before": 1, "captures": "hole", "zero_phonon_line_eV": 2.68, "relaxation_energy_eV": 0.8, "mean_phonon_energy_meV": 66, "huang_rhys_factor": 12.2, "classical_barrier_to_nonradiative_capture_eV": 1.1, "emission_peak_if_radiative_eV": 1.88, "emission_width_at_300_K_eV": 0.58}}, "structure": {"cell": {"a": 5.522, "b": 7.805, "c": 5.53}, "sites": [["Sr", "4e", 0, 0.25, 0.5003], ["Ti", "4a", 0, 0, 0], ["O", "4e", 0, 0.25, 0.0228], ["O", "8g", 0.25, 0.5115, 0.25]], "relaxed_in": "r²SCAN", "starting_structure": "a calculated one from the Open Quantum Materials Database"}, "ground_state": {"method": "r²SCAN", "program": "our DFT code", "energy_above_hull_meV_per_atom": 0, "magnetic_order": "none"}, "notes_on_the_results": {"notes": ["By its imaginary polar vibration the perfect crystal would distort at 0 K, and these numbers are for the undistorted form.", "Aligned by the mean electrostatic potential, HSE06's valence-band top lies 0.70 eV below r²SCAN's, and its conduction-band bottom 0.40 eV above r²SCAN's, whose gap is 2.28 eV with the supercell's settings. Unless it is said below, a deep level stays put while those edges move, so its depth changes by that edge's shift.", "The formation energies and levels are from single points in our DFT code with r²SCAN, at the same k-point, on the structures that VASP relaxed: the perfect cell's and the defect's at charges of +2, +1 and 0, and also as the trapped electron distorts it. The elements' energies are our DFT code's too, as the chemical potentials are. The structures, the spins, the orbitals that decide which states count, the band masses and the relaxation that follows a capture are VASP's. So are r²SCAN's own gap and band edges above, and the energy by which the perfect crystal traps a carrier, which therefore compares only roughly with the energies here.", "At the level (+2/+1) the electron is localised on a single Ti (one with 5 O neighbours). Its energy is taken from the orbital that it fills, in the distorted cell with that orbital empty, since r²SCAN would spread it out, and moves with the conduction-band bottom from r²SCAN to HSE06. The level (+1/0) isn't given: a further electron may well be held like the one before it, but this method can't show how deeply. It isn't known whether the defect can turn negative.", "At a charge of +2, it has 5 O at 1.91 to 2.01 Å, where Sr had 12 O at 2.64 to 2.89 Å (of which 7 O are now 2.98 to 3.67 Å away), and lies 1.1 Å off the site. At a charge of +1 the defect has the localised electron. 85% of its orbital is on one Ti. The Ti's 5 bonds to O, of 1.91 to 2.01 Å, lengthen by between 0.05 and 0.16 Å.", "At a charge of +1 the defect can capture a hole from the valence-band top, which frees 2.68 eV. The atoms then move, by 1.6 amu^½ Å in mass-weighted distance, and give 0.80 eV to phonons, so the emission peaks at 1.88 eV. Of that relaxation, 0.32 eV is the correction for the cell's size, mostly for the ions' polarisation beyond it. The motion and its forces are only those within the cell. By the forces that set off that motion, the phonons' mean energy is 66 meV, and so the Huang–Rhys factor is 12. That makes the band 0.54 eV wide at half its height in the cold, and 0.58 eV at 300 K. The two states' parabolas cross 1.1 eV up, which is the classical barrier to capture without light. Any error in HSE06's gap passes into these energies. Stiff modes rule the phonons' mean energy, so the Huang–Rhys factor is a lower bound. This isn't the light of a transition within Ti's own d or f shells, which wasn't calculated. The hole is taken from its band's edge, though by this method it first traps itself in this crystal, by perhaps 0.17 eV, which would lower the zero-phonon line by as much. In our tests in GaN, this method's emission peaks were 0.15 to 0.9 eV too low.", "These further numbers aren't settled. By r²SCAN's own states, at +2, +1 and 0, without the trapped one, (+1/0) lies 0.14 eV inside the conduction band.", "These numbers aren't settled, and are only for information. With the Fermi level at the valence-band top, the formation energy came out at 1.47 eV or less at a charge of 0. A bound isn't a run's energy, but that of the next charge with a weakly bound carrier added.", "O₂ is taken as no richer than at 1000 K and 1 bar, and all else is at 0 K. With the Fermi level less than 2.30 eV above the valence-band top its energy is below zero, so it would form until it had pushed the Fermi level back.", "The remaining notes are on the crystal's structure and ground state.", "The crystal's relaxation began in space group Pnma with 20 atoms in the primitive cell, and ended within 0.03 Å of the higher symmetry of space group Imma."]}, "run_times": {"this_property": ["Our DFT code, r²SCAN single point, 2 runs (10 atoms): 5 s (4×4×4 k-mesh) and 11 s (300 k-points) on 4 vCPUs (Intel Xeon).", "Our DFT code, HSE06 single point with band energies (10 atoms, 4×4×4 k-mesh, bands at 4 k-points): 26 s on 16 vCPUs (Intel Xeon).", "Our DFT code, r²SCAN single point with band energies (10 atoms, 6×6×6 k-mesh, bands at 4 k-points): 8 s on 4 vCPUs (Intel Xeon).", "Our DFT code, r²SCAN DFPT Γ-point phonons, permittivity and Born charges with their ground state (10 atoms, 5×5×5 k-mesh, further k-points of its own for the field's response): 18 s on 16 vCPUs (AMD EPYC).", "pydefect, finite-size charge corrections, 14 runs: 2 to 4 s each on 4 vCPUs (AMD EPYC), summing to 33 s.", "Our DFT code, r²SCAN single point, 5 runs (60 atoms, 1 k-point): from 20 s (charged cell) to 72 s (spin-polarised, charged cell) on 4 vCPUs (Intel Xeon), summing to 3.6 min.", "Our DFT code, r²SCAN single point with band energies (10 atoms, 6×6×6 k-mesh, bands at 16 k-points): 16 s on 4 vCPUs (Intel Xeon).", "Its runs, timed or not, include those on the perfect crystal, and any on an element, but not those behind its hull of competing phases."]}}